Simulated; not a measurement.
{"formula": "Rb2Pa2PuTe6", "space_group": "C2/m", "property": "magnetic ground state among collinear orders", "method": {"name": "r²SCAN+rVV10", "program": "dft", "known_error": "On compounds of Ce, Yb and the actinides in our tests, it told rightly whether a magnet has a net moment or is an antiferromagnet in 29 of 41, and gave moments to 30 of 43 that have no magnetic order."}, "notes": ["The moments are spins alone, and a site's is that within a sphere whose radius is about 0.4 of its atom's shortest bond.", "A label such as Te1 counts that element's sites, in the structure's order.", "The values with spin–orbit coupling rest on a further run, with no atom moved and the spins started along c. All the others leave it out. A small change in an actinide's spin doesn't show that the coupling matters little.", "The polarisation is averaged over about 0.1 eV.", "Few compounds of Pa have been made, so a missing competing phase is likelier than usual.", "A partly filled 5f shell has several states in r²SCAN, and a calculation can end in one that is up to 0.1 eV per atom above the lowest, with another gap and another ranking of the magnetic orders. In our tests, r²SCAN's volumes for metals with moments on uranium, plutonium or americium ran from 6% too small to 15% too large.", "The moments on protactinium and plutonium are the spins alone, without the orbital moment, which opposes the spin and is usually as large or larger. The real moments on protactinium and plutonium, and their order, may be quite different, and in many such metals they vanish. With five 5f electrons plutonium's real moment is about 1 μB at most, and with six it is zero, so a larger spin here doesn't mean a larger real moment.", "r²SCAN+rVV10 can give a metal moments that are too large, or that the real one lacks, and can choose the wrong order."], "caution": "Some of these results are doubtful; see the notes after them.", "structure": {"cell": {"a": 7.81, "b": 13.554, "c": 8.948, "beta": 106.62}, "sites": [["Rb", "4g", 0, 0.1637, 0], ["Pa", "4h", 0, 0.3322, 0.5], ["Pu", "2c", 0, 0, 0.5], ["Te", "4i", 0.2778, 0, 0.2958], ["Te", "8j", 0.2387, 0.1695, 0.7048]], "relaxed_in": "r²SCAN+rVV10", "starting_structure": "a calculated one from the Alexandria database"}, "values": {"magnetic_order": "ferromagnetic", "kind_of_order_is_decided_in_this_method": false, "net_moment_μB_per_formula_unit": 8.0, "magnetisation_T": 0.21, "site_moments_μB": {"Pa": 1.21, "Pu": 5.26, "Te1": -0.05, "Te2": -0.05}, "spin_polarisation_at_fermi_level_percent": 100, "whole_band_gap_of_the_insulating_spin_eV": 2.25, "with_spin_orbit": {"sizes_of_spin_moments_μB": {"Pa": 1.1, "Pu": 5.05}, "net_spin_moment_μB_per_formula_unit": 7.68}, "without_it_on_the_same_k_points": {"sizes_of_spin_moments_μB": {"Pa": 1.21, "Pu": 5.26}, "net_spin_moment_μB_per_formula_unit": 8.0}, "list_of_orders_from_another_structure_or_filling": [{"order": "spins opposed in all of the Pa–Pa pairs at 4.43 Å, none of the Pa–Pu pairs at 4.44 Å and none of the Pa–Pa pairs at 9.00 Å", "energy_meV_per_magnetic_atom": -40}, {"order": "spins opposed in all of the Pa–Pa pairs at 4.43 Å, none of the Pa–Pu pairs at 4.44 Å and all of the Pa–Pa pairs at 9.00 Å", "energy_meV_per_magnetic_atom": -39}, {"order": "spins opposed in none of the Pa–Pa pairs at 4.43 Å, all of the Pa–Pu pairs at 4.44 Å and all of the Pa–Pa pairs at 9.00 Å", "energy_meV_per_magnetic_atom": -39}, {"order": "parallel spins", "energy_meV_per_magnetic_atom": 0}, {"order": "Pa opposed to Pu (spins opposed in none of the Pa–Pa pairs at 4.43 Å, all of the Pa–Pu pairs at 4.44 Å and none of the Pa–Pa pairs at 9.00 Å)", "energy_meV_per_magnetic_atom": 42}]}, "ground_state": {"method": "r²SCAN+rVV10", "program": "dft", "energy_above_hull_meV_per_atom": 19}, "notes_on_the_results": {"notes": ["By their coarse meshes of k-points, the list's energies can be several meV off.", "The magnetic order is undecided, since an order that lay near or below parallel spins in rougher runs has no final run on this structure. The values are for the lowest that has one.", "This is the lowest state found from 12 collinear starts. The list's distances and energies, per Pa or Pu atom, are from rougher runs with fewer k-points, on the structure to which parallel spins first relaxed. With the full k-points, the best other state lies 15.4 meV per Pa or Pu atom higher. Relaxing the crystal in its magnetic order failed or led to another order, so its structure is not its own minimum. The list leaves out further states, from −22 up.", "Parallel spins gain 64 meV per Pa or Pu atom by a distortion that changes the crystal's symmetry, to which an opposed order led. Much of that gain may come from another filling of the f orbitals, and not from the atoms' moves.", "A distortion to a lower symmetry shifts atoms by up to 0.02 Å, which is averaged out in the structure that is given.", "Another order, which lay 22 meV per Pa or Pu atom below parallel spins in the rougher runs, has no final run on this state's structure. So their lead may be smaller.", "The list is from before parallel spins gained 64 meV per Pa or Pu atom, so its differences hold much of that gain, and aren't couplings of the spins.", "It is a half-metal, with its gap in the minority spin. DFT can miss strong correlation in the 5f bands of protactinium and plutonium, so the real states at the Fermi level may be quite different.", "Spin–orbit coupling takes the ground state's density of states at the Fermi level from 0.52 to 0.98 per eV per atom. So large a change may come from a sharp peak, and is then unreliable."]}}